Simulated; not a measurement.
{"formula": "Sr3Ta6Si4O26", "space_group": "P-62m", "property": "point defect", "of": {"defect": "Sm on Sr's site"}, "method": {"name": "HSE06 supercell at one k-point, with the atoms held where r²SCAN left them after a search in PBEsol, and corrected for its size, with the 4f electrons of Sm held in the core, as many as Sm³⁺ has", "program": "VASP 6.6.1, with our DFT code for the band gap and the permittivities, and pydefect 0.10.1 for the correction", "known_error": "This sort of defect wasn't checked systematically, but donors' levels deeper than 0.1 eV were 0.3 eV from measured ones on average, and anion vacancies' 0.5 eV; any level at which the 4f shell of Sm gains or loses an electron is missing, and so is any charge that needs one."}, "notes": ["Charges from +1 to −1 were calculated, in a supercell of 117 atoms whose images lie 11.7 Å apart. There, at one mean-value k-point, away from Γ, VASP relaxed eleven defect structures with PBEsol, and then, with r²SCAN, the best at each charge that the defect held. A relaxation stops, often at its first step in the second functional, once it is predicted to gain under 4 meV more in the first or 8 meV in the second, and that gain is counted. One that runs out of steps may have up to 50 meV left. The size correction (after Kumagai and Oba) uses a static permittivity of 30 to 71 by axis.", "Only the nearest neighbours are listed, so longer bonds may be left out.", "A shallow level's depth isn't the hybrid's own, since the model takes its mass and permittivity from the study in r²SCAN. In such a compound of Ta, HSE06's gap may be too wide as well as too narrow, and the levels' depths err with it.", "The remaining notes are on the crystal's structure and ground state.", "In a wide-gap oxide of Ti, V, Nb, Ta, Mo or W, the gap in r²SCAN is typically 0 to 15% below the measured edge of absorption, by our tests."], "caution": "Some of these results are doubtful; see the notes after them.", "values": {"host_band_gap_eV": 4.71, "stable_charges": [1, 0], "transition_levels": [{"charges": "+1/0", "above_valence_band_eV": 4.71, "below_conduction_band_eV": 0.0, "kind": "shallow donor"}]}, "structure": {"cell": {"a": 8.932, "c": 7.633}, "sites": [["Sr", "3f", 0.3993, 0, 0], ["Ta", "6i", 0.7616, 0, 0.255], ["Si", "4h", "1/3", "2/3", 0.2891], ["O", "2d", "1/3", "2/3", 0.5], ["O", "3f", 0.7848, 0, 0], ["O", "3g", 0.713, 0, 0.5], ["O", "6i", 0.187, 0, 0.2713], ["O", "12l", 0.1774, 0.6868, 0.2061]], "relaxed_in": "r²SCAN", "starting_structure": "a measured one from the Crystallography Open Database"}, "ground_state": {"method": "r²SCAN", "program": "our DFT code", "energy_above_hull_meV_per_atom": 5, "magnetic_order": "none"}, "notes_on_the_results": {"notes": ["VASP then ran HSE06 on two of the defect's structures and on the perfect cell, with the atoms held. Those are the states that were stable in r²SCAN or might become so, and the hybrid hasn't tested any other charge. The valence-band top is the perfect cell's highest level, moved by r²SCAN's step from its k-point to the true top, and the gap of 4.7 eV is HSE06's by our DFT code. These values leave out spin–orbit coupling, which narrows the ground state's gap by 0.04 eV.", "As the Fermi level rises through the gap, the defect's charge goes from +1 to 0. (+1/0) is shallow: no deeper state of its electron was found, and a hydrogen-like model with a calculated band mass of 1.2 free-electron masses binds it by under 0.01 eV. No negative state was found to be stable in the gap.", "Counting from the valence-band top, the study from r²SCAN's energies, in the same gap, has (+1/0) shallow, under 0.01 eV from the conduction-band bottom by a hydrogen-like model.", "At a charge of +1, it has 8 O at 2.36 to 2.87 Å, where Sr had 12 O at 2.74 to 3.09 Å (of which 4 O are now 3.22 to 3.28 Å away), and lies 0.6 Å off the site.", "In HSE06 some of the charge is in a band at a charge of 0, so that state is left out.", "The 4f electrons of Sm are held in the core, so any band edge, level or trapping that they would bring is left out. At a charge of −1 the extra electrons spread widely from each of the search's usual starting structures that settled in PBEsol, whose conduction band lies too low. So four distorted starting structures were relaxed again at a k-point where that band lies 0.17 eV higher. None gave a settled structure with those electrons localised in the gap. A DX centre isn't ruled out.", "These further numbers aren't settled. A state at a charge of 0 isn't counted, since some of the charge is in a band. If it is counted, then by HSE06's own states, at +1 and 0, (+1/0) lies 0.11 eV below the conduction-band bottom. The energy of so spread an electron depends on the cell. At its one k-point, the perfect crystal's lowest empty level lies 0.03 eV above the conduction-band bottom, and the electron gains up to 0.08 eV by exchange with itself."]}, "run_times": {"this_property": ["Our DFT code, HSE06 single point (39 atoms, 3×3×3 k-mesh): 2.5 min on 16 vCPUs (AMD EPYC).", "Our DFT code, r²SCAN single point with band energies (39 atoms, 4×4×4 k-mesh, bands at 4 k-points): 16 s on 16 vCPUs (AMD EPYC).", "Our DFT code, r²SCAN DFPT Γ-point phonons, permittivity and Born charges with their ground state (39 atoms, 3×3×3 k-mesh, further k-points of its own for the field's response): 2.7 min on 16 vCPUs (AMD EPYC).", "pydefect, finite-size charge corrections, 16 runs: 2 to 4 s each on 4 vCPUs (AMD EPYC), summing to 50 s.", "Its runs, timed or not, include those on the perfect crystal, and the semilocal search for the defect's structures."]}}